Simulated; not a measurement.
{"formula": "CuV5O12", "space_group": "C2", "property": "Bader charges", "method": {"name": "r²SCAN+U (U = 1 eV on V), with Bader's analysis of the density", "program": "our DFT code", "known_error": "In our tests on over 100 crystals, our DFT code's and VASP's mean charges of an element differed by 0.01 e in the median, and by about 0.3 e at most, in perchlorates, where our DFT code's match a calculation with all the electrons."}, "notes": ["Sites are numbered by element in the order of the structure's list, and are given only where an element's atoms differ by 0.05 e or more.", "A Bader charge is not an oxidation state: in a salt it's usually smaller, and in an alloy it also counts how the atoms share the space.", "Our own script averages the atoms' charges, and gives any maximum of the density on a bond between two like atoms of a non-metal or metalloid to those atoms.", "The remaining notes are on the crystal's structure and ground state.", "r²SCAN binds monovalent Cu in oxides too weakly against divalent Cu and the metal, by about 0.1 eV for each Cu atom in our test against measurement. So it makes Cu₂O unstable against CuO and Cu, though the real one is stable.", "In our tests on oxides, the gap in r²SCAN with a U missed measured ones by 0.5 eV on average, and was about as often too wide as too narrow.", "r²SCAN+U can choose the wrong magnetic order, or give one to a crystal that really has none."], "values": {"mean_charges_e": {"Cu": 1.08, "V": 2.25, "O": -1.03}, "charges_of_unlike_sites_e": {"V1": 2.07, "V2": 2.31, "V3": 2.27, "O1": -1.05, "O2": -1.02, "O3": -1.04, "O4": -1.04, "O5": -1.05, "O6": -0.95}, "mean_basin_volumes_Å3": {"Cu": 10.4, "V": 7.6, "O": 15.5}}, "structure": {"cell": {"a": 9.858, "b": 8.831, "c": 5.806, "beta": 109.63}, "sites": [["Cu", "2a", 0, 0.9966, 0], ["V", "2b", 0, 0.8258, 0.5], ["V", "4c", 0.1978, 0.4965, 0.4838], ["V", "4c", 0.2063, 0.3143, 0.9979], ["O", "4c", 0.1119, 0.8308, 0.8728], ["O", "4c", 0.121, 0.9877, 0.4283], ["O", "4c", 0.1305, 0.4122, 0.1954], ["O", "4c", 0.1357, 0.6752, 0.4658], ["O", "4c", 0.1457, 0.3914, 0.6949], ["O", "4c", 0.1551, 0.1371, 0.987]], "relaxed_in": "r²SCAN+U (U = 1 eV on V)", "starting_structure": "a calculated one from the Materials Project"}, "ground_state": {"method": "r²SCAN+U", "program": "our DFT code", "energy_above_hull_meV_per_atom": 20, "magnetic_order": "ferromagnetic"}, "notes_on_the_results": {"notes": ["The remaining notes are on the crystal's structure and ground state.", "The crystal's relaxation began in space group C2 with 36 atoms in the primitive cell, and ended within 0.03 Å of a smaller cell in that group."]}, "run_times": {"this_property": ["Our DFT code, r²SCAN+U single point with Bader charges (36 atoms, 120 k-points, spin-polarised): 4.5 min on 16 vCPUs (AMD EPYC)."]}}